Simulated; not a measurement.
{"formula": "TlU2Se6", "space_group": "Immm", "property": "magnetic ground state among collinear orders", "method": {"name": "r²SCAN+rVV10", "program": "dft", "known_error": "On compounds of Ce, Yb and the actinides in our tests, it told rightly whether a magnet has a net moment or is an antiferromagnet in 29 of 41, and gave moments to 30 of 43 that have no magnetic order."}, "notes": ["The moments are spins alone, and a site's is that within a sphere whose radius is about 0.4 of its atom's shortest bond.", "A label such as Se1 counts that element's sites, in the structure's order.", "The values with spin–orbit coupling rest on a further run, with no atom moved and the spins started along c. All the others leave it out.", "A partly filled 5f shell has several states in r²SCAN, and a calculation can end in one that is up to 0.1 eV per atom above the lowest, with another gap and another ranking of the magnetic orders.", "The moments on uranium are the spins alone, without the orbital moment, which opposes the spin and is usually as large or larger. The real moments on uranium, and their order, may be quite different, or they may vanish.", "r²SCAN puts the filled 5f levels of uranium too high and the empty ones too low, which can close a gap.", "r²SCAN+rVV10 can give a metal moments that are too large, or that the real one lacks, and can choose the wrong order."], "caution": "Some of these results are doubtful; see the notes after them.", "values": {"magnetic_order": "antiferromagnetic", "kind_of_order_is_decided_in_this_method": false, "net_moment_μB_per_formula_unit": 0.0, "site_moments_μB": {"U": [1.96, -1.96], "Se1": [0.07, -0.07], "Se2": [0.06, -0.06]}, "with_spin_orbit": {"sizes_of_spin_moments_μB": {"U": 1.8}}, "without_it_on_the_same_k_points": {"sizes_of_spin_moments_μB": {"U": 1.96}}, "list_of_orders": [{"order": "the ground state's order (spins opposed in none of the U–U pairs at 4.07 Å, none at 4.63 Å, none at 5.51 Å and all at 7.78 Å)", "energy_meV_per_magnetic_atom": -1.1}, {"order": "parallel spins", "energy_meV_per_magnetic_atom": 0}, {"order": "spins opposed in none of the U–U pairs at 4.07 Å, half at 4.63 Å, all at 5.51 Å and none at 7.78 Å", "energy_meV_per_magnetic_atom": 2.8}, {"order": "spins opposed in none of the U–U pairs at 4.07 Å, all at 4.63 Å, none at 5.51 Å and all at 7.78 Å", "energy_meV_per_magnetic_atom": 2.9}, {"order": "spins opposed in all of the U–U pairs at 4.07 Å, half at 4.63 Å, none at 5.51 Å and all at 7.78 Å", "energy_meV_per_magnetic_atom": 19.4}]}, "structure": {"cell": {"a": 4.06, "b": 5.513, "c": 21.764}, "sites": [["Tl", "2a", 0, 0, 0], ["U", "4j", 0.5, 0, 0.3217], ["Se", "4i", 0, 0, 0.2278], ["Se", "8l", 0, 0.2459, 0.396]], "relaxed_in": "r²SCAN+rVV10", "starting_structure": "a calculated one from the Materials Project"}, "ground_state": {"method": "r²SCAN+rVV10", "program": "dft", "energy_above_hull_meV_per_atom": 0}, "notes_on_the_results": {"notes": ["By their coarse meshes of k-points, the list's energies can be several meV off.", "The magnetic order is undecided, since the lowest states are too close to rank with confidence. One of them has a net moment of 3.8 μB per formula unit, and the values are for another. Spins are parallel out to 7.38 Å, and opposed in all of the U–U pairs at 7.76 Å and in none at 8.12 Å. The spins form (001) layers 3.1 to 7.8 Å apart, two up and two down.", "This is the lowest state found from 12 collinear starts. The list's distances and energies, per U, are from rougher runs with fewer k-points, on the structure relaxed from parallel spins. With the two compared states relaxed and with the full k-points, this state lies 0.3 meV per U below parallel spins. The list leaves out further states, from +3.0 up.", "Spin–orbit coupling takes the ground state's density of states at the Fermi level from 0.14 to 0.21 per eV per atom."]}}